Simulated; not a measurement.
{"material": "amorphous Si₆₈H₃₂ at 1.885 g/cm³", "family": "covalent amorphous films", "design": {"base": "Si", "second": "H", "second_percent": 32, "third": null, "third_percent": 0, "fourth": null, "fourth_percent": 0, "packing": 87}, "nominal_atomic_percent": {"H": 32.0, "Si": 68.0}, "method": "Learned potentials (NEPs) cooled 6 melts of about 131 atoms (starting temperature 2100 to 2400 K) at 4.8 to 330 K/ps, at the design's density. Of several coolings of each, the amorphous one of lowest energy was annealed by the learned potential PET-MAD. The amorphous ones were 6 from NEP89. r²SCAN+rVV10 then relaxed each glass's atoms at 0 K. Springs hindered gas molecules from forming while it was hot, and where there is Si they also hinder any O from bonding to C or H. The density is an input. So fast a quench leaves far more dangling bonds than a real film has, and the composition may really crystallise or unmix. VASP then calculated the cells in r²SCAN+rVV10 at one k-point, without spin. A cell counts as relaxed if no force is over 0.15 eV/Å. A learned potential proposes how the ions follow a strain or a field, and directions in which it slides are pinned. That can leave one cell's modulus a fifth too high. The moduli are Voigt's averages, an upper bound. Neighbours are counted within 0.4 Å of the sum of their covalent radii but not across four-membered rings, and their means are over the atoms other than hydrogen. The mean bond length averages each kind of bond's median, and leaves out bonds to hydrogen. The formation energy is from the elements' crystals and molecules, whose runs had their own cutoff and k-meshes, with no correction. The electrons' responses are plain r²SCAN's. The spectrum is of independent electrons on a finer mesh, with the empty bands raised by HSE06's shift. The index is at 633 nm, from ε∞ in a finite field, with that spectrum's dispersion. A defect's absorption can pull a cell's index below √ε∞.", "check_against_measurements": {"summary": "Against measurements on deposited films, at their measured densities, this method's mean error, and its root-mean-square error in a change, were: Young's modulus 15% high and 31% (9 cases, and 4 with no value); index 31% high and 76% (10 cases, and 7 with no value); dielectric constant κ 4% low and 23% (13 cases, and 1 with no value). Over amorphous materials of all sorts, they were 1% high and 2% for 50 bond lengths, and 1% high and 13% for 53 coordination numbers. The index did no better than predicting no change. No formation energy or thermal conductivity was compared.", "properties": {"Young's modulus": {"bar": "missed, with an error in a change of 31%, against a bar of 22% and 143% for predicting no change", "least_change_taken_as_resolved": "37%"}, "dielectric constant κ": {"bar": "missed, with an error in a change of 23%, against a bar of 15% and 40% for predicting no change", "least_change_taken_as_resolved": "27%"}, "mean bond length": {"bar": "missed, with an error in a change of 2.7% among films, against a bar of 2% and 22% for predicting no change", "least_change_taken_as_resolved": "4%"}, "mean coordination number": {"bar": "missed, with an error in a change of 13% (15% among films), against a bar of 10% and 69% for predicting no change", "least_change_taken_as_resolved": "17%"}}, "failed": {"refractive index": "an error in a change of 76%, against a bar of 3.5% and 18% for predicting no change"}}, "caution": "Some of these results are doubtful; see the notes after them.", "density_g_per_cm3": {"mean": 1.885, "standard_error": 0.0, "cells": 6}, "youngs_modulus_gpa": {"mean": 59.754, "standard_error": 1.419, "cells": 5}, "mean_coordination": {"mean": 4.0, "standard_error": 0.01, "cells": 6}, "mean_bond_length_angstrom": {"mean": 2.351, "standard_error": 0.002, "cells": 6}, "formation_energy_ev_per_atom": {"mean": 0.199, "standard_error": 0.007, "cells": 6}, "pressure_gpa": {"mean": 0.124, "standard_error": 0.147, "cells": 6}, "reuss_lower_bound_on_youngs_modulus_gpa": 56.0, "neighbours": {"H": {"Si": {"number": 1.016, "median_distance_angstrom": 1.494}}, "Si": {"H": {"number": 0.479, "median_distance_angstrom": 1.494}, "Si": {"number": 3.521, "median_distance_angstrom": 2.351}}}, "notes_on_the_results": {"known_limit": "A later test found that the cells of amorphous Si₆₈H₃₂ at 1.885 g/cm³ (a packing of 87) have partly unmixed. On average, Si is 88% of the atoms in a cell's richer half and 51% in the other, where a random mix would give about 75% and 61%. The means over the cells may therefore depend on their size, and needn't be a uniform film's. ", "remarks": ["Cell 1 gave no response to a field. Its gap in r²SCAN is under 0.25 eV, which is too narrow for a finite field.", "Cell 2 gave no response to a field. Its gap in r²SCAN is under 0.25 eV, which is too narrow for a finite field.", "Cell 3 gave no response to a field. Its gap in r²SCAN is under 0.25 eV, which is too narrow for a finite field.", "Cell 5 gave no elastic constants. They came out unstable, which this method's noise can cause.", "HSE06's highest filled and lowest empty levels at Γ, which may be a defect's, lie 0.24, 0.13, 0.40, 1.27 eV apart in the cells. It puts the six levels on each side of the gap 0.37 eV further apart, on average, than r²SCAN does."]}, "run_times": ["melt and quenches on learned NEPs in LAMMPS, and an anneal on PET-MAD-S 1.6, 6 runs (131 to 132 atoms): 3,021 to 3,714 s each on 4 vCPUs (Intel Xeon).", "r²SCAN+rVV10 relaxation in VASP, 6 runs (131 to 132 atoms): 345 to 877 s each on 16 vCPUs (AMD EPYC, Intel Xeon).", "r²SCAN response to a field in VASP, with no result, 3 runs: 47 to 68 s each on 16 vCPUs (AMD EPYC, Intel Xeon).", "r²SCAN+rVV10 elastic constants in VASP, 5 runs (131 atoms): 547 to 1,745 s each on 16 vCPUs (AMD EPYC, Intel Xeon).", "HSE06 levels in VASP, 4 runs (131 atoms): 91 to 720 s each on 16 vCPUs (AMD EPYC).", "r²SCAN optical spectrum in VASP, 4 runs (131 atoms): 366 to 469 s each on 16 vCPUs (AMD EPYC, Intel Xeon).", "r²SCAN response to a field in VASP (131 atoms): 1,344 s on 16 vCPUs (AMD EPYC).", "r²SCAN response to a field in VASP (again, by damped steps, as the Born charges had missed their sum rule) (131 atoms): 1,950 s on 16 vCPUs (Intel Xeon).", "r²SCAN+rVV10 force constants in VASP (131 atoms): 376 s on 16 vCPUs (Intel Xeon).", "r²SCAN+rVV10 elastic constants in VASP, with no result: 596 s on 16 vCPUs (Intel Xeon)."]}